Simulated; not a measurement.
{"material": "amorphous SiO₂/largely crystalline HfO₂ with an oxide layer of 75% La and 25% Ba", "family": "dipole layers between amorphous silica and largely crystalline hafnia", "design": {"dopant": "La", "codopant": "Ba", "share": 25}, "added_cations_1e14_per_cm2": {"Ba": 1.81, "La": 5.44}, "method": "Learned potentials made this structure. NEP89 quenched the two films, and PET-MAD relaxed them, and then, with every mass set to 25 u, melted the middle of the stack at 5000 K, held it at 3200 K for 4.5 ps, cooled it to 1400 K in 9 ps and then to 100 K, and relaxed it. r²SCAN at 500 eV (PAW, Γ point, dipole correction) then relaxed it for up to 12 steps, towards 0.12 eV/Å. Atoms tagged 0 stayed where the potentials put them, and those tagged 2 moved as one body. The undoped stacks' and crystalline oxides' values were calculated beforehand in the DFT code, with the same PAW files. A threshold shift is the vacuum step of a blank, which is the same stack with a layer of HfO₂, less this stack's.", "check_against_measurements": "This method missed its check: for six elements, differences between mean shifts were 0.32 V off, where 0.25 was allowed and predicting no change gives 0.44. That supports a large change's direction, and not its size. The other quantities are unchecked. No measured shift was compared for Ba.", "limits": "There is no silicon channel, gate metal or fixed charge, and the layer was put at the interface by hand. The potentials have no explicit long-range electrostatics. PET-MAD's energies favour large dipoles more than r²SCAN's do, so it probably exaggerates differences between layers. The slab's free faces can set its gap. The melt's height is fixed by an assumed volume for each oxide, which the added thickness mostly repeats.", "note": "This is one small glass. Its step scatters from glass to glass by 0.6 to 1.2 V, depending on the layer, so only the mean of many is a prediction. A state's shares are as the DFT code divides it among the atoms, and another division would give other shares.", "zero_of_the_shifts": "The blank only adds HfO₂ to HfO₂, which should shift nothing, yet its vacuum step lies 0.26 ± 0.05 V from that of the stack with no layer, for an unknown cause. So the zero of these shifts is unsure by about that much, and those from the blank were mostly more negative than the measured ones.", "threshold_shift_of_all_cells_V": {"mean": -0.888, "standard_error": 0.074, "cells": 128, "mean_from_the_stack_with_no_layer": -0.624}, "r2SCAN": {"vacuum_step_hafnia_less_silica_eV": 1.383, "slab_gap_eV": 1.894, "highest_filled_state_shares": {"O": 0.95, "Si": 0.0, "Hf": 0.05, "Ba": 0.0, "La": 0.0}, "lowest_empty_state_shares": {"O": 0.54, "Si": 0.46, "Hf": 0.0, "Ba": 0.0, "La": 0.0}, "threshold_shift_V": -2.267, "largest_force_left_eV_per_angstrom": 0.202, "dopants": {"Ba": {"effective_coordination_number": 6.4, "oxygen_bond_angstrom": 2.791, "share_of_its_oxygens_on_Si": 0.43, "share_of_its_oxygens_on_Hf": 0.64}, "La": {"effective_coordination_number": 5.2, "oxygen_bond_angstrom": 2.416, "share_of_its_oxygens_on_Si": 0.33, "share_of_its_oxygens_on_Hf": 0.67}}, "Si_O_Si_bridges": 43, "oxygens_on_one_Si": 9, "O_O_bonds": 0}, "structure_from_the_learned_potentials": {"cell_angstrom": [10.5, 10.5, 30.0], "elements": "O Si O O O O Si O O O Si O O Si O O Si Si Si O O Si O O O Si Si O Si O O O Si O O Si Si O O Si O Si O Si O O O O Si Si O O Si O O Si O O Si O O O O O O O Si O O O Si O O O Hf O O O O O Hf O O Hf O O Hf O O O Hf O O O Hf O O O Hf O Hf O O O O O O O O O O O Hf O O Hf Hf Hf O O Hf O O Hf Hf Hf Hf Hf Hf Hf O O O Hf Hf Hf O O O O O O Hf O O O O Ba La La La O Ba O O La O O O O La La O", "tags": "0100100010110011011101001011001101001001100010000001001000010111011011111122122211121122122121122121112221121222221121222221212221111111211112121111111111111111111", "positions_angstrom": [[7.891, 5.193, 6.609], [9.388, 1.863, 10.562], [6.822, 0.282, 8.339], [1.609, 0.13, 8.29], [1.823, 1.954, 10.51], [0.536, 1.276, 6.168], [8.693, 3.921, 7.273], [8.406, 7.182, 8.31], [3.247, 9.228, 11.946], [0.491, 7.145, 8.203], [8.876, 4.641, 10.445], [7.831, 1.792, 10.152], [2.058, 3.404, 5.659], [9.74, 7.282, 9.249], [9.736, 6.073, 10.345], [6.895, 8.737, 10.268], [4.563, 2.6, 8.548], [2.875, 7.601, 11.931], [4.652, 5.719, 15.997], [7.578, 4.622, 11.32], [5.439, 8.671, 8.042], [9.874, 9.487, 11.574], [3.94, 5.146, 5.52], [1.858, 6.798, 5.93], [4.287, 6.834, 12.2], [4.308, 0.776, 6.219], [5.219, 7.136, 13.53], [1.765, 6.932, 12.826], [6.03, 9.64, 9.193], [7.02, 7.79, 6.136], [5.944, 9.813, 12.414], [4.077, 1.085, 12.484], [7.302, 1.797, 8.605], [9.918, 8.69, 10.118], [4.41, 7.724, 5.775], [0.564, 7.515, 6.606], [6.995, 8.68, 11.908], [9.622, 7.086, 5.978], [4.414, 2.258, 5.47], [2.71, 3.373, 10.754], [1.142, 1.68, 18.329], [1.221, 1.483, 9.092], [6.127, 2.892, 8.646], [3.434, 6.524, 6.256], [5.151, 6.982, 16.876], [3.928, 3.719, 7.593], [5.436, 10.142, 5.862], [4.317, 1.161, 7.811], [8.194, 6.815, 6.73], [3.628, 3.622, 6.004], [8.135, 2.38, 7.321], [5.062, 4.258, 16.508], [0.884, 2.815, 6.588], [3.536, 6.479, 7.866], [10.125, 1.389, 9.208], [1.424, 10.497, 6.668], [8.848, 4.271, 8.834], [2.868, 0.084, 5.931], [5.616, 8.594, 6.426], [9.836, 3.35, 11.04], [0.703, 9.109, 6.349], [8.512, 9.021, 12.336], [2.613, 3.626, 12.301], [4.866, 10.322, 10.122], [10.112, 3.799, 6.5], [4.093, 2.867, 10.073], [2.742, 6.186, 9.234], [1.507, 2.741, 8.105], [2.656, 7.37, 10.253], [9.763, 0.67, 11.585], [4.532, 10.258, 11.728], [2.383, 4.76, 9.814], [6.71, 1.43, 14.763], [7.501, 5.686, 18.285], [10.154, 0.624, 23.0], [8.407, 10.007, 22.713], [10.133, 0.587, 20.738], [6.655, 9.685, 24.525], [8.406, 7.284, 22.521], [8.402, 2.034, 22.514], [8.693, 4.996, 19.982], [5.245, 5.741, 14.401], [2.34, 0.221, 15.04], [4.904, 8.538, 24.102], [7.97, 6.84, 15.95], [2.253, 3.645, 19.989], [1.403, 8.54, 24.106], [1.403, 4.761, 22.716], [7.406, 3.379, 19.689], [4.904, 10.008, 22.711], [8.403, 3.285, 24.1], [6.673, 7.365, 12.785], [8.404, 4.759, 22.714], [10.243, 6.027, 20.842], [7.07, 7.847, 17.524], [3.155, 1.992, 24.469], [3.158, 7.244, 24.478], [6.053, 8.272, 19.24], [6.654, 5.873, 23.005], [4.008, 10.025, 17.425], [1.059, 1.049, 16.397], [10.464, 5.447, 15.607], [4.902, 4.76, 22.714], [6.651, 7.245, 24.473], [6.653, 1.993, 24.468], [3.267, 5.828, 20.991], [3.011, 5.811, 15.922], [4.9, 7.285, 22.518], [3.454, 8.066, 19.732], [4.902, 2.034, 22.514], [10.15, 1.991, 24.472], [1.403, 10.009, 22.713], [3.153, 0.624, 22.999], [1.4, 7.287, 22.523], [6.756, 0.699, 20.868], [8.392, 1.716, 20.294], [8.405, 8.537, 24.104], [5.09, 6.872, 20.284], [3.152, 9.686, 24.526], [1.4, 2.036, 22.516], [4.902, 3.285, 24.1], [10.156, 9.684, 24.529], [10.151, 7.242, 24.482], [1.536, 7.037, 20.366], [10.153, 5.875, 23.008], [10.067, 9.733, 18.813], [1.402, 3.287, 24.102], [6.656, 0.622, 22.998], [3.152, 5.875, 23.006], [8.758, 5.147, 16.7], [0.838, 8.778, 19.929], [0.742, 9.587, 17.177], [8.864, 8.322, 18.295], [7.811, 1.245, 16.436], [1.206, 1.957, 20.364], [4.094, 3.787, 20.635], [6.653, 4.433, 24.527], [7.14, 9.626, 16.434], [9.884, 4.784, 18.296], [8.732, 0.835, 18.461], [2.933, 0.931, 20.827], [10.153, 4.432, 24.53], [6.094, 3.524, 18.099], [3.152, 4.433, 24.529], [4.668, 8.332, 14.409], [0.586, 9.353, 12.577], [9.883, 3.201, 20.436], [6.11, 3.338, 13.074], [4.838, 0.132, 19.521], [1.582, 4.284, 17.716], [2.832, 8.107, 17.44], [1.52, 2.892, 15.628], [9.604, 8.568, 15.1], [4.739, 2.54, 19.318], [6.139, 1.56, 17.542], [4.98, 10.443, 15.422], [4.907, 5.032, 19.287], [9.738, 0.863, 15.649], [6.811, 5.91, 20.934], [7.841, 3.365, 16.623], [1.781, 0.85, 13.035], [1.622, 4.983, 14.207], [1.686, 6.379, 18.501]]}, "structure_after_r2SCAN": {"cell_angstrom": [10.5, 10.5, 30.0], "elements": "O Si O O O O Si O O O Si O O Si O O Si Si Si O O Si O O O Si Si O Si O O O Si O O Si Si O O Si O Si O Si O O O O Si Si O O Si O O Si O O Si O O O O O O O Si O O O Si O O O Hf O O O O O Hf O O Hf O O Hf O O O Hf O O O Hf O O O Hf O Hf O O O O O O O O O O O Hf O O Hf Hf Hf O O Hf O O Hf Hf Hf Hf Hf Hf Hf O O O Hf Hf Hf O O O O O O Hf O O O O Ba La La La O Ba O O La O O O O La La O", "tags": "0100100010110011011101001011001101001001100010000001001000010111011011111122122211121122122121122121112221121222221121222221212221111111211112121111111111111111111", "positions_angstrom": [[7.891, 5.193, 6.609], [9.387, 1.86, 10.546], [6.822, 0.282, 8.339], [1.609, 0.13, 8.29], [1.83, 1.923, 10.493], [0.536, 1.276, 6.168], [8.693, 3.921, 7.273], [8.406, 7.182, 8.31], [3.442, 9.138, 11.969], [0.491, 7.145, 8.203], [8.936, 4.653, 10.441], [7.838, 1.836, 10.129], [2.058, 3.404, 5.659], [9.74, 7.282, 9.249], [9.819, 6.065, 10.313], [6.965, 8.773, 10.212], [4.563, 2.6, 8.548], [2.916, 7.597, 11.976], [5.274, 5.33, 15.806], [7.677, 4.702, 11.344], [5.439, 8.671, 8.042], [9.947, 9.516, 11.504], [3.94, 5.146, 5.52], [1.858, 6.798, 5.93], [4.214, 6.621, 12.244], [4.308, 0.776, 6.219], [5.352, 6.946, 13.406], [1.775, 7.035, 12.918], [6.03, 9.64, 9.193], [7.02, 7.79, 6.136], [6.045, 9.798, 12.391], [4.164, 1.097, 12.436], [7.302, 1.797, 8.605], [9.92, 8.715, 10.033], [4.41, 7.724, 5.775], [0.564, 7.515, 6.606], [7.097, 8.681, 11.849], [9.622, 7.086, 5.978], [4.414, 2.258, 5.47], [2.703, 3.343, 10.697], [1.963, 1.368, 17.998], [1.221, 1.483, 9.092], [6.127, 2.892, 8.646], [3.434, 6.524, 6.256], [5.77, 6.563, 16.707], [3.928, 3.719, 7.593], [5.436, 10.142, 5.862], [4.317, 1.161, 7.811], [8.194, 6.815, 6.73], [3.628, 3.622, 6.004], [8.135, 2.38, 7.321], [5.872, 3.871, 16.088], [0.884, 2.815, 6.588], [3.536, 6.479, 7.866], [10.125, 1.393, 9.186], [1.424, 10.497, 6.668], [8.848, 4.271, 8.834], [2.868, 0.084, 5.931], [5.616, 8.594, 6.426], [9.866, 3.34, 11.014], [0.703, 9.109, 6.349], [8.636, 8.919, 12.277], [2.543, 3.553, 12.228], [4.884, 10.319, 10.111], [10.112, 3.799, 6.5], [4.078, 2.85, 10.045], [2.756, 6.187, 9.253], [1.507, 2.741, 8.105], [2.661, 7.344, 10.292], [9.674, 0.666, 11.563], [4.615, 10.26, 11.732], [2.38, 4.749, 9.786], [7.379, 0.957, 14.406], [8.159, 5.208, 17.924], [10.959, 0.16, 22.622], [9.211, 9.544, 22.335], [10.918, 0.09, 20.335], [7.459, 9.222, 24.147], [9.21, 6.82, 22.143], [9.207, 1.57, 22.136], [9.463, 4.562, 19.648], [5.6, 5.519, 14.169], [2.919, 0.016, 14.896], [5.708, 8.074, 23.724], [8.43, 6.35, 15.526], [3.08, 3.149, 19.688], [2.208, 8.076, 23.728], [2.207, 4.297, 22.338], [8.242, 2.907, 19.246], [5.708, 9.544, 22.332], [9.208, 2.821, 23.722], [6.693, 7.295, 12.539], [9.209, 4.295, 22.336], [11.041, 5.583, 20.459], [7.703, 7.444, 17.116], [3.96, 1.529, 24.091], [3.963, 6.78, 24.1], [6.845, 7.844, 18.923], [7.458, 5.409, 22.626], [4.718, 9.621, 17.2], [1.568, 0.667, 16.184], [11.031, 5.406, 15.323], [5.706, 4.296, 22.336], [7.455, 6.781, 24.095], [7.457, 1.529, 24.089], [4.069, 5.365, 20.609], [3.648, 5.312, 15.87], [5.704, 6.821, 22.14], [4.242, 7.63, 19.424], [5.706, 1.57, 22.136], [10.955, 1.528, 24.094], [2.208, 9.545, 22.335], [3.958, 0.16, 22.62], [2.205, 6.823, 22.145], [7.606, 0.233, 20.48], [9.218, 1.277, 19.916], [9.21, 8.073, 23.726], [5.875, 6.392, 19.887], [3.957, 9.222, 24.148], [2.205, 1.572, 22.138], [5.707, 2.821, 23.721], [10.96, 9.22, 24.151], [10.956, 6.778, 24.104], [2.348, 6.62, 20.044], [10.958, 5.411, 22.629], [10.681, 9.174, 18.497], [2.206, 2.823, 23.724], [7.46, 0.158, 22.62], [3.957, 5.411, 22.628], [9.394, 4.78, 16.368], [1.664, 8.324, 19.419], [1.299, 9.208, 16.839], [9.559, 7.748, 17.852], [8.501, 0.755, 16.023], [2.014, 1.472, 20.034], [4.91, 3.304, 20.317], [7.457, 3.969, 24.149], [7.806, 9.218, 16.093], [10.571, 4.363, 17.926], [9.558, 0.398, 18.023], [3.722, 0.434, 20.467], [10.958, 3.968, 24.152], [6.853, 3.111, 17.771], [3.956, 3.969, 24.151], [4.854, 8.049, 14.429], [0.771, 9.442, 12.338], [10.7, 2.746, 20.082], [7.121, 3.337, 13.571], [5.632, -0.398, 19.289], [2.268, 3.848, 17.506], [3.444, 7.776, 17.163], [1.876, 2.538, 15.197], [10.266, 8.077, 14.706], [5.595, 2.062, 19.023], [6.835, 1.188, 17.081], [5.477, 10.269, 15.206], [5.668, 4.533, 18.907], [10.39, 0.455, 15.113], [7.587, 5.412, 20.548], [8.577, 2.97, 16.068], [1.904, 1.04, 13.151], [2.221, 4.938, 14.068], [2.431, 5.933, 18.209]]}, "run_times": ["melt and quench of 2 cells with the learned potential PET-MAD, 64 runs (163 atoms): 2,052 to 6,384 s each on 4 vCPUs (AMD EPYC, Intel Xeon).", "r²SCAN relaxation, 128 runs (163 atoms): 150 to 1,364 s each on 16 vCPUs (AMD EPYC, Intel Xeon).", "HSE06 single point, 4 runs (163 atoms): 572 to 714 s each on 16 vCPUs (AMD EPYC)."]}